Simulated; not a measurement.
{"layers_of": "Br", "formula": "Br", "series": "Only the coverage changes.", "face": "Al₃Ti(110)", "about": "Part of a network of reactions for the thermal atomic layer deposition of Al3Ti on itself. The slab was cut from the crystal at rev-vdW-DF2's lattice (a = 3.833, c = 8.610 Å), and is 8.1 Å thick, with its lowest 57% of atoms held and Al outermost. In rev-vdW-DF2 it had the lowest surface energy of 23 endings of 9 low-index faces that aren't polar, each in its smallest cell, at chemical potentials midway between those of the film's equilibria with its two neighbouring solids. In rev-vdW-DF2's tests of this slab with Cl, CO and an adatom, a finer k-mesh than the energies' moved an energy of adsorption by up to 0.03 eV (1.9%), a wider cell (where the site was the same) by 0.007 eV (0.5%), and more held layers by 0.07 eV (4.5%), where the percentages are of those energies' mean size.", "method": "Plane-wave PAW DFT in our DFT code. rev-vdW-DF2 made the structures and vibrations, from starts that learned potentials proposed, and r²SCAN+rVV10, optB88-vdW and RPBE are single points on those structures. optB88-vdW is close kin to rev-vdW-DF2, so their agreement shows little. RPBE has no dispersion, so it binds large fragments too weakly, to the slab and to each other. A star marks what is adsorbed. Energies are electronic, with no zero-point energy unless they say so. PET-MAD ran with D3 dispersion. The slab is Al66Ti18, with its lowest 48 atoms held, in a cell of 1.40 nm² by 25 Å, with a dipole correction. Its k-mesh is 2×2 shifted for structures and 3×3 shifted for energies, which are extrapolated from a Gaussian smearing of 0.2 eV. Each energy had a search for lower electronic states. rev-vdW-DF2's also tested for a magnet, and the other methods have spin only where it found one. Each layer is the lowest that was found with every copy whole and touching the slab, and with no atom of the slab over about 1.8 Å from its site. It has to repeat with the cell, so an order that doesn't fit is missed. Copies may not come within bonding distance, of about 1.25 single bonds, except by metal, Si or B atoms, or as bare P. Nothing here tests a layer against breaking up, or against a compound of the film.", "known_errors": ["Against 9 binding energies of H, O and small molecules on Ru, Rh and Ir, derived from measurements, the mean absolute error was 0.33 eV (29% of the mean size) in rev-vdW-DF2, 0.49 (43%) in r²SCAN+rVV10, 0.33 (29%) in optB88-vdW and 0.29 (25%) in RPBE. In rev-vdW-DF2, all of them were too strong. RPBE's error is mostly that of NH₃ and two alkanes, which it binds too weakly or not at all. In rev-vdW-DF2, 7 differences between them of over 0.2 eV (0.61 on average) were 25% off, and 100% had the right sign. So rev-vdW-DF2 missed our pass mark (0.2 eV and 25%, with differences under 50% off and 85% right in sign). Trends between faces are barely tested. No measured case had a halogen, a precursor or a large ligand, or was on Mo or a compound.", "Against the 7 densest layers seen in vacuum on Ru and Rh, the mean absolute error was 0.10 of a layer (17% of the mean size) in rev-vdW-DF2, 0.14 (23%) in r²SCAN+rVV10, 0.10 (17%) in optB88-vdW and 0.08 (14%) in RPBE. Ours end where one more molecule binds by under 30 kT, partly at assumed temperatures, and Cl's and Br's were 56% and 31% too dense in rev-vdW-DF2, though slow sticking may limit the measured ones. Against 2 measured falls of binding with coverage on Ru, the mean absolute error was 0.18 eV (41% of the mean size) in rev-vdW-DF2, 0.15 (34%) in r²SCAN+rVV10, 0.18 (40%) in optB88-vdW and 0.07 (16%) in RPBE. So rev-vdW-DF2 met our pass mark (20% in the layers, and 0.2 eV and 50% in the falls). No measured case was of a large ligand, or on Mo or a compound.", "For 42 random fragments and faces, a search twice as long from another seed differed by 0.010 eV a copy on average over 216 counts (4% of their mean change with coverage), and 0.24 at worst, where no atom of the slab had moved by over 0.8 Å. Where one had, it was 0.037 eV a copy on average over 69 counts (11% of their mean change with coverage), and 0.23 at worst.", "In 54 random cases with no spin in the narrower cells, VASP's r²SCAN+rVV10 gave the changes in a copy's mean energy with coverage within 0.011 eV of this program's on average (2.4% of their mean size), and 0.05 eV at worst."], "search": "At each count the learned potential PET-MAD began 64 to 80 relaxations, of ordered and random arrangements and of changes to the lowest. Another learned potential also ranked the lowest, with short anneals. DFT relaxed up to 4 of each count, and a lower one may exist.", "reaction": "½ Br2(g) → Br*", "how_to_read": "A further copy's energy is the mean for those added since the row before. Structures have z from the clean slab's highest atom. Only the last listed copy vibrates, with everything else still, and it needn't be a typical one.", "clean_face_in_rev-vdW-DF2": {"sides_Å": [[10.84, 0.0], [-2.71, 12.91]], "repeats_of_its_smallest_cell": 6, "work_function_eV": 4.3, "highest_atoms_Å": "Ti 2.71 0.00 -1.28; Ti 8.13 0.00 -1.28; Ti 5.42 4.30 -1.28; Ti 0.00 4.30 -1.28; Ti 2.71 8.61 -1.28; Ti 8.13 8.61 -1.28; Al 5.42 0.00 -1.10; Al 0.00 0.00 -1.10; Al 8.13 4.30 -1.10; Al 2.71 4.30 -1.10; Al 5.42 8.61 -1.10; Al 0.00 8.61 -1.10; Al 4.06 2.15 0.00; Al 9.49 2.15 0.00; Al 6.78 6.46 0.00; Al 1.36 6.46 0.00; Al 4.07 10.76 0.00; Al -1.36 10.76 0.00; Al 6.78 2.15 0.00; Al 1.35 2.15 0.00; Al -1.36 6.46 0.00; Al 4.07 6.46 0.00; Al 6.78 10.76 0.00; Al 1.36 10.76 0.00"}, "layers": [{"copies": 1, "per_nm²": 0.7, "each_further_copy_eV": {"rev-vdW-DF2": -1.98, "r²SCAN+rVV10": -2.12, "optB88-vdW": -2.02, "RPBE": -1.72, "range": "0.40 eV, 20% of their mean size (0.14 eV without RPBE)", "signs": "agree"}, "in_rev-vdW-DF2": {"copies_by_their_bonds": {"Br to 2 Al": 1}, "bonds_to_the_slab_Å": {"Br–Al": "2.56"}, "mean_bader_charge_e": -0.81, "work_function_eV": 4.45, "largest_move_of_a_slab_atom_Å": 0.07, "the_last_copy's_wavenumbers_cm-1": "35 64 140", "structure_Å": "Br 8.13 -2.12 2.18"}}, {"copies": 4, "per_nm²": 2.9, "each_further_copy_eV": {"rev-vdW-DF2": -1.99, "r²SCAN+rVV10": -2.14, "optB88-vdW": -2.03, "RPBE": -1.71, "range": "0.43 eV, 22% of their mean size (0.15 eV without RPBE)", "signs": "agree"}, "mean_of_all_copies_eV": {"rev-vdW-DF2": -1.99, "r²SCAN+rVV10": -2.14, "optB88-vdW": -2.03, "RPBE": -1.71}, "in_rev-vdW-DF2": {"copies_by_their_bonds": {"Br to 2 Al": 4}, "bonds_to_the_slab_Å": {"Br–Al": "2.55 to 2.56"}, "to_the_nearest_other_copy_Å": "4.25 to 5.42", "mean_bader_charge_e": -0.79, "work_function_eV": 4.71, "largest_move_of_a_slab_atom_Å": 0.09, "the_last_copy's_wavenumbers_cm-1": "40 67 144", "structure_Å": "Br 5.42 6.39 2.18; Br 0.00 2.21 2.16; Br 0.00 10.80 2.15; Br 0.00 6.46 2.16"}}, {"copies": 6, "per_nm²": 4.3, "each_further_copy_eV": {"rev-vdW-DF2": -1.98, "r²SCAN+rVV10": -2.14, "optB88-vdW": -2.03, "RPBE": -1.69, "range": "0.45 eV, 23% of their mean size (0.16 eV without RPBE)", "signs": "agree"}, "mean_of_all_copies_eV": {"rev-vdW-DF2": -1.99, "r²SCAN+rVV10": -2.14, "optB88-vdW": -2.03, "RPBE": -1.7}, "in_rev-vdW-DF2": {"copies_by_their_bonds": {"Br to 2 Al": 6}, "bonds_to_the_slab_Å": {"Br–Al": "2.54 to 2.55"}, "to_the_nearest_other_copy_Å": "4.24 to 4.44", "mean_bader_charge_e": -0.79, "work_function_eV": 4.84, "largest_move_of_a_slab_atom_Å": 0.1, "the_last_copy's_wavenumbers_cm-1": "34 66 144", "structure_Å": "Br 5.42 6.47 2.18; Br 5.42 2.23 2.15; Br 0.00 2.22 2.15; Br 2.71 10.70 2.16; Br 0.00 6.47 2.19; Br 8.13 10.70 2.16"}}, {"copies": 8, "per_nm²": 5.7, "each_further_copy_eV": {"rev-vdW-DF2": -1.62, "r²SCAN+rVV10": -1.76, "optB88-vdW": -1.67, "RPBE": -1.1, "range": "0.66 eV, 43% of their mean size (0.14 eV without RPBE)", "signs": "agree"}, "mean_of_all_copies_eV": {"rev-vdW-DF2": -1.89, "r²SCAN+rVV10": -2.04, "optB88-vdW": -1.94, "RPBE": -1.55}, "in_rev-vdW-DF2": {"copies_by_their_bonds": {"Br to 2 Al": 4, "Br to 2 Al and 1 Ti": 2, "Br to 1 Al": 2}, "bonds_to_the_slab_Å": {"Br–Al": "2.36 to 2.65", "Br–Ti": "3.10 to 3.12"}, "to_the_nearest_other_copy_Å": "3.58 to 4.33", "mean_bader_charge_e": -0.76, "work_function_eV": 5.16, "largest_move_of_a_slab_atom_Å": 0.18, "the_last_copy_is_bonded": "Br to 1 Al", "the_last_copy's_wavenumbers_cm-1": "37 48 171", "structure_Å": "Br 2.94 1.05 1.68; Br 5.68 11.98 1.69; Br 10.56 2.53 2.11; Br 2.49 10.31 2.05; Br 8.13 6.52 2.15; Br -1.44 10.64 2.53; Br 2.68 6.25 2.19; Br 6.65 2.31 2.52"}}, {"copies": 10, "per_nm²": 7.1, "mean_of_all_copies_eV": {"rev-vdW-DF2": -1.9, "r²SCAN+rVV10": -2.02, "optB88-vdW": -1.95, "RPBE": -1.5}, "in_rev-vdW-DF2": {"copies_by_their_bonds": {"Br to 2 Al": 4, "Br to 2 Al and 1 Ti": 3, "Br to 1 Al": 3}, "bonds_to_the_slab_Å": {"Br–Al": "2.36 to 2.70", "Br–Ti": "2.63 to 3.09"}, "to_the_nearest_other_copy_Å": "3.34 to 3.79", "mean_bader_charge_e": -0.76, "work_function_eV": 5.16, "largest_move_of_a_slab_atom_Å": 1.55, "the_last_copy_is_bonded": "Br to 2 Al", "the_last_copy's_wavenumbers_cm-1": "40 91 152", "structure_Å": "Br 8.14 7.34 0.93; Br 2.88 9.56 1.69; Br 6.74 10.65 2.52; Br 11.59 2.12 2.45; Br 0.59 6.44 2.44; Br 8.14 4.49 2.68; Br 8.10 1.07 1.57; Br 4.85 6.40 2.44; Br 4.56 2.07 2.49; Br -0.14 11.71 1.79"}}, {"copies": 12, "per_nm²": 8.6, "mean_of_all_copies_eV": {"rev-vdW-DF2": -1.79, "r²SCAN+rVV10": -1.92, "optB88-vdW": -1.83, "RPBE": -1.34}, "in_rev-vdW-DF2": {"copies_by_their_bonds": {"Br to 2 Al and 1 Ti": 5, "Br to 1 Al": 4, "Br to 2 Al": 3}, "bonds_to_the_slab_Å": {"Br–Al": "2.32 to 2.82", "Br–Ti": "2.67 to 3.09"}, "to_the_nearest_other_copy_Å": "3.36 to 3.57", "mean_bader_charge_e": -0.74, "work_function_eV": 5.38, "largest_move_of_a_slab_atom_Å": 1.57, "the_last_copy_is_bonded": "Br to 2 Al and 1 Ti", "the_last_copy's_wavenumbers_cm-1": "66 87 131", "structure_Å": "Br -1.06 6.81 2.44; Br 2.64 0.99 1.65; Br 8.68 2.73 2.25; Br 2.63 7.54 1.61; Br 5.54 3.34 1.22; Br 7.64 12.56 2.92; Br 6.10 6.63 2.33; Br 5.92 0.35 2.96; Br 0.36 10.40 2.19; Br 7.84 9.61 1.10; Br 4.77 10.22 2.32; Br 1.00 4.15 1.64"}}, {"copies": 13, "per_nm²": 9.3, "mean_of_all_copies_eV": {"rev-vdW-DF2": -1.71, "r²SCAN+rVV10": -1.82, "optB88-vdW": -1.76, "RPBE": -1.26}, "in_rev-vdW-DF2": {"copies_by_their_bonds": {"Br to 2 Al": 6, "Br to 2 Al and 1 Ti": 4, "Br to 1 Al": 3}, "bonds_to_the_slab_Å": {"Br–Al": "2.33 to 2.74", "Br–Ti": "2.67 to 2.75"}, "to_the_nearest_other_copy_Å": "3.29 to 3.63", "mean_bader_charge_e": -0.76, "work_function_eV": 5.41, "largest_move_of_a_slab_atom_Å": 1.71, "the_last_copy_is_bonded": "Br to 2 Al and 1 Ti", "the_last_copy's_wavenumbers_cm-1": "107 135 161", "structure_Å": "Br 4.03 2.14 2.47; Br 7.94 10.68 3.17; Br 7.92 6.50 3.36; Br 2.26 -0.90 1.11; Br -0.12 8.57 2.57; Br 7.74 2.57 2.16; Br 4.99 8.56 2.65; Br 11.15 1.78 2.13; Br -0.53 5.18 1.14; Br 8.04 -0.97 1.21; Br 2.37 6.03 2.44; Br 2.38 11.09 2.53; Br 5.39 5.24 1.23"}}, {"copies": 14, "per_nm²": 10.0, "mean_of_all_copies_eV": {"rev-vdW-DF2": -1.64, "r²SCAN+rVV10": -1.74, "optB88-vdW": -1.69, "RPBE": -1.16}, "in_rev-vdW-DF2": {"copies_by_their_bonds": {"Br to 2 Al": 6, "Br to 2 Al and 1 Ti": 4, "Br to 1 Al": 4}, "bonds_to_the_slab_Å": {"Br–Al": "2.35 to 2.55", "Br–Ti": "2.73 to 2.74"}, "to_the_nearest_other_copy_Å": "3.38 to 3.47", "mean_bader_charge_e": -0.76, "work_function_eV": 5.61, "largest_move_of_a_slab_atom_Å": 1.58, "the_last_copy_is_bonded": "Br to 1 Al", "the_last_copy's_wavenumbers_cm-1": "77 78 174", "structure_Å": "Br 7.94 -0.98 1.21; Br 2.53 -0.98 1.21; Br 2.66 3.16 2.03; Br 8.07 3.17 2.03; Br 7.98 6.51 3.21; Br 2.56 6.51 3.18; Br 10.79 1.14 2.03; Br 5.37 1.14 2.03; Br -0.12 8.61 2.54; Br 5.31 8.61 2.54; Br 5.24 5.28 1.21; Br -0.19 5.28 1.21; Br 7.98 10.71 3.21; Br 2.55 10.71 3.24"}}], "denser_layers": "With 15 copies PET-MAD's relaxations left no such layer: one of the slab's atoms left its site (27 starts); two copies came within bonding distance (3 starts); a copy rose out of contact with the slab (2 starts). DFT didn't try that count. So the last row is where the search ended, and a real layer may saturate before or after it.", "unevenness": "In rev-vdW-DF2 these counts lie above patches of a thinner and a denser layer: 8 (0.28 eV a cell). Either the copies gather into islands, or the denser layer rebuilds the face, or the cell or the search missed a lower arrangement.", "lower_structures": ["In rev-vdW-DF2, with 13 in the cell, a start in which one of the slab's atoms left its site ended 0.73 eV a cell lower, so that layer is at best metastable."], "whether_the_methods_agree_on_further_copies": {"margin_eV": 0.05, "on_each_member's_sign": {"agree": 4, "disagree": 0}, "on_each_pair's_order": {"agree": 3, "disagree": 0, "too_close_to_tell": 3}}, "doubts": ["Some of these results are doubtful; see the notes after them."], "notes_on_the_results": {"doubts": ["With 10, 12, 13, 14 in the cell, atoms of the slab move by up to 1.7 Å, which the listed structures don't show. So those energies include a lifting of atoms or a rebuilding of the face, which wasn't searched for itself. They can lie several eV a cell above the lowest, so no further copy's energy is listed between such a row and the next."]}, "run_times": ["a search for a fragment's layers with the learned potential PET-MAD (102 atoms): 3,345 s on 16 vCPUs (AMD EPYC).", "anneals by molecular dynamics, and relaxations with a learned potential, and not DFT, 8 runs (85 to 98 atoms): 99 to 150 s each on one shared H100.", "relaxations with a learned potential, and not DFT, 8 runs (85 to 98 atoms): 1 to 3 s each on one shared H100.", "rev-vdW-DF2 relaxation of a slab in our DFT code, 30 runs (84 to 98 atoms): 22 to 216 s each on 16 vCPUs (AMD EPYC, Intel Xeon).", "rev-vdW-DF2 single point on a slab in our DFT code, with a search for lower electronic states, 10 runs (84 to 98 atoms): 16 to 284 s each on 16 vCPUs (AMD EPYC).", "r²SCAN+rVV10 single point on a slab in our DFT code, with a search for lower electronic states, 9 runs (84 to 98 atoms): 87 to 174 s each on 16 vCPUs (AMD EPYC).", "optB88-vdW single point on a slab in our DFT code, with a search for lower electronic states, 9 runs (84 to 98 atoms): 23 to 63 s each on 16 vCPUs (AMD EPYC).", "RPBE single point on a slab in our DFT code, with a search for lower electronic states, 9 runs (84 to 98 atoms): 21 to 44 s each on 16 vCPUs (AMD EPYC).", "rev-vdW-DF2 force constants of an adsorbate by finite differences in our DFT code, 8 runs (85 to 98 atoms): 94 to 109 s each on 16 vCPUs (AMD EPYC, Intel Xeon)."]}